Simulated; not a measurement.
{"material": "amorphous SiO₂/largely crystalline HfO₂ with an oxide layer of 50% W and 50% Zr", "family": "dipole layers between amorphous silica and largely crystalline hafnia", "design": {"dopant": "W", "codopant": "Zr", "share": 50}, "added_cations_1e14_per_cm2": {"W": 3.63, "Zr": 3.63}, "method": "Learned potentials made this structure. NEP89 quenched the two films, and PET-MAD relaxed them, and then, with every mass set to 25 u, melted the middle of the stack at 5000 K, held it at 3200 K for 4.5 ps, cooled it to 1400 K in 9 ps and then to 100 K, and relaxed it. r²SCAN at 500 eV (PAW, Γ point, dipole correction) then relaxed it for up to 12 steps, towards 0.12 eV/Å. Atoms tagged 0 stayed where the potentials put them, and those tagged 2 moved as one body. The undoped stacks' and crystalline oxides' values were calculated beforehand in the DFT code, with the same PAW files. A threshold shift is the vacuum step of a blank, which is the same stack with a layer of HfO₂, less this stack's.", "check_against_measurements": "This method missed its check: for six elements, differences between mean shifts were 0.32 V off, where 0.25 was allowed and predicting no change gives 0.44. That supports a large change's direction, and not its size. The other quantities are unchecked. No measured shift was compared for W. No measured shift was compared for Zr.", "limits": "There is no silicon channel, gate metal or fixed charge, and the layer was put at the interface by hand. The potentials have no explicit long-range electrostatics. PET-MAD's energies favour large dipoles more than r²SCAN's do, so it probably exaggerates differences between layers. The slab's free faces can set its gap. The melt's height is fixed by an assumed volume for each oxide, which the added thickness mostly repeats.", "note": "This is one small glass. Its step scatters from glass to glass by 0.6 to 1.2 V, depending on the layer, so only the mean of many is a prediction. A state's shares are as the DFT code divides it among the atoms, and another division would give other shares.", "zero_of_the_shifts": "The blank only adds HfO₂ to HfO₂, which should shift nothing, yet its vacuum step lies 0.26 ± 0.05 V from that of the stack with no layer, for an unknown cause. So the zero of these shifts is unsure by about that much, and those from the blank were mostly more negative than the measured ones. This layer's mean shift is negative from the blank and positive from the stack with no layer, so the calculation doesn't show which way it moves a threshold.", "threshold_shift_of_all_cells_V": {"mean": -0.053, "standard_error": 0.065, "cells": 128, "mean_from_the_stack_with_no_layer": 0.211}, "r2SCAN": {"vacuum_step_hafnia_less_silica_eV": -2.764, "slab_gap_eV": 2.557, "highest_filled_state_shares": {"Si": 0.03, "O": 0.96, "Hf": 0.0, "Zr": 0.01, "W": 0.0}, "lowest_empty_state_shares": {"Si": 0.0, "O": 0.4, "Hf": 0.07, "Zr": 0.0, "W": 0.53}, "threshold_shift_V": 0.743, "largest_force_left_eV_per_angstrom": 0.061, "dopants": {"W": {"effective_coordination_number": 4.52, "oxygen_bond_angstrom": 1.842, "share_of_its_oxygens_on_Si": 0.05, "share_of_its_oxygens_on_Hf": 0.75}, "Zr": {"effective_coordination_number": 4.93, "oxygen_bond_angstrom": 2.065, "share_of_its_oxygens_on_Si": 0.48, "share_of_its_oxygens_on_Hf": 0.38}}, "Si_O_Si_bridges": 41, "oxygens_on_one_Si": 14, "O_O_bonds": 0}, "structure_from_the_learned_potentials": {"cell_angstrom": [10.5, 10.5, 30.0], "elements": "Si O O Si O O Si O O O O O O O O O O O Si Si O Si O O O O Si Si O O Si O O Si Si O Si O Si Si O O O O Si Si O O O O O O O Si Si O O O Si Si Si O O Si O O O Si O O O Si O Hf Hf O Hf O O O Hf O O Hf O O O O O O Hf Hf Hf O O O O Hf O Hf Hf O O Hf Hf O O Hf O Hf Hf O Hf O Hf O Hf O O O O O Hf O O Hf O O O Hf O O O O O O O O O O O Hf O Hf O O Zr O O O W W O Zr O O O O O O O Zr O O O O O O O Zr W W", "tags": "1101100101110010011011110110010001000101000001111001001000110110100010101112221221122122211212112222111212211222211211112211221211212112212211121111111111111111111111111111", "positions_angstrom": [[5.202, 9.413, 11.029], [3.421, 6.643, 9.852], [6.627, 9.704, 5.44], [8.018, 6.076, 10.799], [6.077, 8.355, 13.969], [6.718, 4.893, 7.634], [4.509, 2.993, 8.347], [5.895, 2.904, 9.176], [7.6, 8.615, 7.731], [1.504, 9.76, 13.174], [7.078, 1.647, 13.814], [5.425, 10.455, 12.231], [5.556, 5.339, 5.296], [1.045, 4.351, 5.957], [4.09, 9.899, 9.949], [8.348, 3.036, 8.297], [1.243, 9.675, 5.571], [7.453, 4.722, 10.168], [0.58, 2.854, 12.067], [0.204, 8.68, 6.347], [4.6, 8.079, 11.696], [7.136, 3.184, 14.281], [2.122, 7.388, 12.031], [0.026, 5.351, 15.615], [4.457, 6.346, 7.416], [6.858, 6.626, 11.746], [3.514, 6.901, 11.44], [7.862, 9.688, 6.516], [9.864, 2.401, 6.26], [1.811, 2.554, 10.952], [4.021, 10.445, 8.456], [7.293, 3.114, 5.848], [2.915, 6.08, 5.323], [0.708, 2.296, 9.724], [3.371, 5.82, 8.479], [4.822, 3.277, 6.767], [7.117, 3.914, 8.877], [8.952, 9.795, 9.624], [1.555, 5.878, 6.213], [8.984, 10.487, 16.0], [3.652, 4.265, 8.896], [3.831, 10.454, 5.336], [1.917, 5.953, 7.794], [3.85, 1.557, 8.546], [6.113, 4.17, 6.295], [0.982, 8.5, 12.246], [6.528, 9.108, 10.173], [1.58, 0.999, 15.408], [10.014, 10.095, 14.805], [1.891, 1.73, 6.189], [5.171, 9.845, 7.475], [0.601, 0.741, 9.263], [8.015, 0.734, 7.005], [0.844, 2.901, 6.693], [0.779, 0.38, 14.112], [9.223, 9.119, 5.838], [2.683, 10.059, 7.621], [0.941, 3.118, 8.307], [0.051, 9.723, 9.388], [7.822, 8.682, 9.329], [2.395, 0.167, 6.134], [4.912, 1.517, 15.186], [0.614, 4.2, 12.937], [8.362, 2.306, 6.826], [0.644, 9.029, 10.733], [4.749, 7.971, 5.417], [0.517, 7.113, 5.955], [4.431, 6.442, 5.802], [8.352, 7.205, 9.703], [0.293, 8.938, 7.954], [9.996, 2.736, 10.781], [5.069, 9.499, 5.875], [7.612, 0.332, 20.839], [6.54, 2.006, 20.537], [9.27, 7.403, 18.767], [3.742, 9.073, 22.884], [4.859, 7.325, 23.173], [6.224, 0.322, 24.645], [2.38, 7.514, 20.513], [3.74, 5.578, 22.885], [4.857, 0.324, 23.17], [8.16, 7.286, 17.22], [0.537, 7.194, 17.426], [7.522, 9.067, 24.274], [3.742, 2.076, 22.883], [10.438, 7.283, 21.08], [8.992, 5.571, 22.885], [6.268, 2.068, 22.687], [8.667, 0.318, 24.696], [8.078, 5.969, 19.718], [7.28, 7.703, 15.511], [2.274, 9.072, 24.278], [1.304, 5.604, 20.545], [3.418, 3.826, 24.697], [2.691, 2.168, 19.096], [5.029, 3.806, 21.002], [8.666, 3.816, 24.695], [4.856, 3.826, 23.171], [8.671, 7.32, 24.702], [7.519, 2.067, 24.271], [9.596, 3.452, 16.082], [10.36, 0.333, 21.102], [4.038, 3.788, 16.895], [2.271, 2.074, 24.273], [4.384, 5.975, 17.119], [0.975, 3.824, 24.647], [8.993, 9.067, 22.884], [6.276, 9.276, 20.561], [6.693, 3.098, 15.986], [10.111, 7.319, 23.176], [10.107, 3.819, 23.172], [1.022, 9.062, 22.694], [7.522, 5.568, 24.274], [2.394, 3.908, 20.865], [9.134, 0.184, 19.412], [3.423, 7.326, 24.704], [1.29, 1.974, 20.584], [8.086, 8.77, 19.685], [5.574, 2.469, 18.641], [5.495, 7.375, 20.975], [6.27, 9.066, 22.69], [6.23, 7.32, 24.647], [3.808, 3.784, 19.392], [5.246, 5.297, 18.833], [6.225, 3.822, 24.645], [2.271, 5.574, 24.277], [4.69, 9.507, 15.856], [1.018, 2.068, 22.689], [10.406, 3.668, 20.908], [8.933, 4.005, 19.465], [6.269, 5.569, 22.689], [9.102, 1.58, 16.164], [1.019, 5.568, 22.691], [5.667, 6.426, 15.739], [2.279, 10.427, 20.664], [3.417, 0.325, 24.695], [8.991, 2.067, 22.881], [0.238, 9.032, 19.29], [0.98, 7.319, 24.652], [0.976, 0.324, 24.646], [8.265, 2.043, 19.24], [6.319, 5.557, 20.559], [2.533, 5.294, 18.657], [10.107, 0.318, 23.172], [5.142, 0.425, 21.064], [9.221, 9.926, 17.493], [5.944, 10.457, 14.125], [9.301, 5.634, 11.613], [2.606, 5.903, 16.12], [10.389, 7.676, 13.093], [1.132, 5.56, 17.081], [5.164, 2.411, 16.738], [0.334, 1.398, 18.845], [1.765, 1.37, 17.367], [0.013, 5.454, 18.986], [3.907, 7.731, 17.82], [0.38, 1.619, 13.14], [7.479, 3.824, 20.848], [8.655, 3.796, 14.325], [7.549, 9.849, 15.494], [2.276, 9.863, 17.724], [5.791, 6.261, 13.284], [6.169, 4.297, 13.673], [3.965, 1.031, 17.337], [5.425, 9.687, 18.703], [4.094, 5.743, 12.392], [8.645, 4.212, 17.529], [8.091, 6.489, 14.279], [0.965, 3.507, 17.065], [9.872, 5.774, 13.447], [1.294, 8.935, 20.729], [4.065, 9.531, 17.5]]}, "structure_after_r2SCAN": {"cell_angstrom": [10.5, 10.5, 30.0], "elements": "Si O O Si O O Si O O O O O O O O O O O Si Si O Si O O O O Si Si O O Si O O Si Si O Si O Si Si O O O O Si Si O O O O O O O Si Si O O O Si Si Si O O Si O O O Si O O O Si O Hf Hf O Hf O O O Hf O O Hf O O O O O O Hf Hf Hf O O O O Hf O Hf Hf O O Hf Hf O O Hf O Hf Hf O Hf O Hf O Hf O O O O O Hf O O Hf O O O Hf O O O O O O O O O O O Hf O Hf O O Zr O O O W W O Zr O O O O O O O Zr O O O O O O O Zr W W", "tags": "1101100101110010011011110110010001000101000001111001001000110110100010101112221221122122211212112222111212211222211211112211221211212112212211121111111111111111111111111111", "positions_angstrom": [[5.291, 9.413, 10.981], [3.496, 6.648, 9.854], [6.627, 9.704, 5.44], [8.216, 6.052, 10.683], [6.562, 8.518, 13.718], [6.718, 4.893, 7.634], [4.509, 2.993, 8.347], [5.885, 2.93, 9.199], [7.6, 8.615, 7.731], [1.856, 9.842, 12.97], [7.491, 1.75, 13.53], [5.539, 10.533, 12.116], [5.556, 5.339, 5.296], [1.045, 4.351, 5.957], [4.136, 9.861, 9.937], [8.348, 3.036, 8.297], [1.243, 9.675, 5.571], [7.543, 4.697, 10.169], [0.84, 2.912, 11.995], [0.204, 8.68, 6.347], [4.734, 8.079, 11.716], [7.554, 3.281, 14.018], [2.266, 7.34, 12.064], [0.46, 5.488, 15.343], [4.457, 6.346, 7.416], [7.14, 6.675, 11.687], [3.662, 6.874, 11.436], [7.862, 9.688, 6.516], [9.864, 2.401, 6.26], [1.983, 2.513, 10.839], [4.021, 10.445, 8.456], [7.293, 3.114, 5.848], [2.915, 6.08, 5.323], [0.788, 2.287, 9.699], [3.371, 5.82, 8.479], [4.822, 3.277, 6.767], [7.117, 3.914, 8.877], [9.037, 9.724, 9.703], [1.555, 5.878, 6.213], [9.438, 10.586, 15.834], [3.652, 4.265, 8.896], [3.831, 10.454, 5.336], [1.917, 5.953, 7.794], [3.85, 1.557, 8.546], [6.113, 4.17, 6.295], [1.216, 8.573, 12.138], [6.613, 9.052, 10.161], [2.119, 1.077, 15.178], [10.515, 10.13, 14.723], [1.891, 1.73, 6.189], [5.171, 9.845, 7.475], [0.604, 0.75, 9.239], [8.015, 0.734, 7.005], [0.844, 2.901, 6.693], [1.207, 0.451, 13.966], [9.223, 9.119, 5.838], [2.683, 10.059, 7.621], [0.941, 3.118, 8.307], [0.121, 9.719, 9.368], [7.905, 8.644, 9.304], [2.395, 0.167, 6.134], [5.335, 1.751, 14.921], [0.982, 4.296, 12.793], [8.362, 2.306, 6.826], [0.885, 9.022, 10.616], [4.749, 7.971, 5.417], [0.517, 7.113, 5.955], [4.431, 6.442, 5.802], [8.464, 7.151, 9.548], [0.293, 8.938, 7.954], [10.16, 2.783, 10.813], [5.069, 9.499, 5.875], [8.143, 0.503, 20.584], [7.078, 2.188, 20.254], [9.742, 7.598, 18.455], [4.329, 9.239, 22.611], [5.447, 7.491, 22.9], [6.812, 0.488, 24.372], [2.949, 7.686, 20.213], [4.328, 5.744, 22.612], [5.444, 0.49, 22.897], [8.521, 7.459, 17.017], [0.974, 7.361, 17.102], [8.11, 9.233, 24.001], [4.329, 2.242, 22.61], [11.025, 7.447, 20.814], [9.58, 5.737, 22.612], [6.856, 2.234, 22.414], [9.254, 0.484, 24.423], [8.635, 6.129, 19.452], [7.724, 7.844, 15.245], [2.862, 9.238, 24.005], [1.86, 5.784, 20.248], [4.005, 3.992, 24.424], [3.207, 2.374, 18.823], [5.587, 3.976, 20.737], [9.254, 3.982, 24.422], [5.444, 3.992, 22.898], [9.259, 7.486, 24.429], [8.107, 2.233, 23.998], [10.047, 3.56, 15.781], [10.923, 0.5, 20.843], [4.564, 3.988, 16.616], [2.859, 2.24, 24.0], [4.804, 6.173, 16.902], [1.563, 3.99, 24.374], [9.581, 9.233, 22.611], [6.814, 9.438, 20.286], [7.264, 3.167, 15.759], [10.698, 7.485, 22.903], [10.694, 3.985, 22.898], [1.61, 9.228, 22.421], [8.109, 5.734, 24.001], [2.958, 4.108, 20.61], [9.664, 0.355, 19.188], [4.011, 7.492, 24.431], [1.834, 2.16, 20.308], [8.632, 8.922, 19.498], [6.096, 2.67, 18.386], [6.046, 7.54, 20.725], [6.858, 9.232, 22.417], [6.817, 7.486, 24.374], [4.352, 3.969, 19.128], [5.747, 5.512, 18.587], [6.813, 3.988, 24.372], [2.859, 5.74, 24.004], [5.156, 9.688, 15.599], [1.606, 2.234, 22.416], [10.962, 3.841, 20.632], [9.477, 4.17, 19.19], [6.857, 5.735, 22.416], [9.647, 1.675, 15.996], [1.607, 5.734, 22.418], [6.044, 6.627, 15.48], [2.833, 10.6, 20.397], [4.005, 0.491, 24.422], [9.578, 2.233, 22.608], [0.778, 9.202, 19.033], [1.568, 7.485, 24.379], [1.563, 0.49, 24.373], [8.798, 2.208, 18.99], [6.87, 5.727, 20.279], [3.055, 5.464, 18.368], [10.695, 0.484, 22.899], [5.688, 0.596, 20.793], [9.648, 10.0, 17.324], [6.349, 10.588, 13.888], [9.581, 5.67, 11.405], [3.05, 6.076, 15.846], [10.532, 7.87, 12.965], [1.57, 5.714, 16.784], [5.67, 2.59, 16.467], [0.852, 1.581, 18.593], [2.273, 1.566, 17.101], [0.558, 5.609, 18.694], [4.335, 7.936, 17.573], [0.673, 1.72, 13.117], [8.027, 3.998, 20.57], [9.076, 3.878, 14.037], [7.998, 10.012, 15.304], [2.783, 10.089, 17.53], [6.03, 6.339, 13.183], [6.524, 4.393, 13.524], [4.513, 1.205, 17.121], [5.967, 9.83, 18.422], [4.316, 5.733, 12.36], [9.174, 4.36, 17.257], [8.481, 6.511, 14.134], [1.441, 3.657, 16.764], [10.22, 5.891, 13.204], [1.863, 9.102, 20.441], [4.562, 9.73, 17.258]]}, "run_times": ["melt and quench of 2 cells with the learned potential PET-MAD, 64 runs (172 atoms): 2,809 to 6,011 s each on 4 vCPUs (AMD EPYC, Intel Xeon).", "r²SCAN relaxation, 128 runs (172 atoms): 131 to 934 s each on 16 vCPUs (AMD EPYC, Intel Xeon).", "HSE06 single point, 4 runs (172 atoms): 763 to 1,164 s each on 16 vCPUs (Intel Xeon)."]}